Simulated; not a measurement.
{"formula": "BaCuH3", "space_group": "Cmc2_1", "property": "relaxed structure and formation energy", "method": {"name": "r²SCAN", "program": "dft", "known_error": "On compounds other than oxides and halides in our tests, it missed measured formation enthalpies by 0.06 eV per atom and volumes by 1.6% on average. Its competing phases and elements may have used any of our builds. Put on one zero, their energies agreed within 0.13 meV per atom in nine of ten, but about one magnetic run in fifty ended in another state."}, "notes": ["A learned potential took the relaxation's first steps, and DFT finished it. No distortion of lower symmetry was looked for, except any that an order of spins or orbitals brings, so the crystal may be unstable against one.", "The hull is built from a list of measured and predicted phases of these elements, in the same method. Most of those were relaxed by a learned potential and then loosely by DFT, which in a few left the potential's cell as it was.", "In our tests the cohesive energies of 22 transition metals missed by 0.4 eV per atom on average, and a compound carries its elements' errors in proportion.", "The formation energy leaves out zero-point energy, which matters with so much hydrogen.", "A label such as H1 counts that element's sites, in the structure's order.", "The formation energy is relative to bcc Ba, fcc Cu and H₂ molecules.", "The gap in r²SCAN is typically 20 to 30% too narrow, by our tests."], "values": {"formation_energy_eV_per_atom": -0.427, "energy_above_hull_meV_per_atom": 0, "cohesive_energy_eV_per_atom": 3.02, "band_gap_eV": 1.78, "gap_is_direct": true, "least_direct_gap_eV": 1.78, "density_g_per_cm3": 4.77, "volume_Å3_per_atom": 14.19, "magnetic_order": "none", "dimensions_of_bonding": 3, "is_polar": true, "nearest_neighbours_Å": {"Cu–H": 1.62, "Ba–H": 2.7}, "neighbours": {"Ba": "8 H at 2.70 to 2.79 Å", "Cu": "4 H (2 at 1.62, 1 at 1.63 and 1 at 1.68 Å) and 2 Cu at 2.84 Å (Cu–Cu–Cu 116°) [CuH₄ tetrahedron, angles 99 to 116°]", "H1": "2 Cu at 1.63 and 1.68 Å (118° apart) and 2 Ba at 2.79 Å", "H2": "1 Cu at 1.62 Å and 3 Ba (1 at 2.70, 1 at 2.76 and 1 at 2.77 Å)"}, "shortest_distances_of_other_pairs_Å": {"Ba–Cu": 3.34, "Ba–Ba": 3.97}, "lowest_mixture_of_other_formulas": [{"formula": "Ba3Cu2H8", "space_group": "R-3m", "share_of_atoms": 0.867, "formation_energy_eV_per_atom": -0.472, "structure_is_from": "Alexandria"}, {"formula": "Cu", "share_of_atoms": 0.067}, {"formula": "H2", "share_of_atoms": 0.067}], "energy_above_that_mixture_meV_per_atom": -18}, "structure": {"cell": {"a": 5.19, "b": 11.319, "c": 4.832}, "sites": [["Ba", "4a", 0, 0.1392, 0], ["Cu", "4a", 0, 0.4338, 0.0381], ["H", "4a", 0, 0.4374, 0.3861], ["H", "8b", 0.2457, 0.1466, 0.4922]], "relaxed_in": "r²SCAN", "before_relaxation": {"source": "a guess, made by putting other elements into another crystal's structure, and relaxing or resizing it with learned potentials", "space_group": "Cmc2_1", "cell": {"a": 5.119, "b": 11.442, "c": 4.815}, "sites": [["Ba", "4a", 0, 0.1411, 0], ["Cu", "4a", 0, 0.4313, 0.0198], ["H", "4a", 0, 0.4419, 0.368], ["H", "8b", 0.2448, 0.1501, 0.4845]]}}, "notes_on_the_results": {"notes": ["Through its 8 H, Ba shares edges with 6 Ba and 3 Cu, and corners with 2 Ba and 4 Cu. Through its 4 H, Cu shares edges with 3 Ba, and corners with 4 Ba and 2 Cu (Cu–H–Cu 118°).", "Another structure of this formula, one from Alexandria in space group P2_1/c, lies 12 meV per atom above the crystal.", "The relaxed crystal is itself among the listed phases, one built by analogy with a form of SrCuH₃.", "No moments survive from a start with parallel spins.", "The band gap is direct, at the zone-boundary point k = (0, 1, 0). Here k is in the reciprocal axes of the conventional cell."]}, "run_times": {"relaxation_and_ground_state": ["The learned potential PET-MAD, first guess at the structure, which DFT may not use (10 atoms): 14 s on 4 vCPUs (AMD EPYC).", "r²SCAN single point, 2 runs (10 atoms): 10 s (64 k-points, spin-polarised) and 12 s (256 k-points) on 4 vCPUs (AMD EPYC).", "r²SCAN relaxation (10 atoms, 64 k-points, 6 steps): 11 s on 4 vCPUs (AMD EPYC).", "r²SCAN single point with band energies, 3 runs (10 atoms, 64 k-points): from 7 s (bands at 11 k-points) to 13 s (bands at 96 k-points) on 4 vCPUs (AMD EPYC), summing to 28 s.", "Together these used 5.0 vCPU-minutes."]}}